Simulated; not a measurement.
{"formula": "NiPd3Se6", "space_group": "R3", "property": "Bader charges", "method": {"name": "r²SCAN, with Bader's analysis of the density", "program": "our DFT code", "known_error": "In our tests on over 100 crystals, our DFT code's and VASP's mean charges of an element differed by 0.01 e in the median, and by about 0.3 e at most, in perchlorates, where our DFT code's match a calculation with all the electrons."}, "notes": ["A Bader charge is not an oxidation state: in a salt it's usually smaller, and in an alloy it also counts how the atoms share the space.", "Our own script averages the atoms' charges, and gives any maximum of the density on a bond between two like atoms of a non-metal or metalloid to those atoms.", "Electrons between the atoms, as in an electride, count as an atom's unless the density has a maximum there.", "The remaining notes are on the crystal's structure and ground state.", "Without a U, r²SCAN can turn an insulating sulfide or selenide with moments into a metal, as r²SCAN did GaV₄S₈ in our tests, though most such metals had no gap in HSE06 either."], "caution": "The crystal's structure or ground state is in some doubt; see the notes after the results.", "values": {"mean_charges_e": {"Ni": 0.52, "Pd": 0.28, "Se": -0.23}, "mean_basin_volumes_Å3": {"Ni": 11.1, "Pd": 16.3, "Se": 22.8}}, "structure": {"cell": {"a": 6.389, "c": 16.688}, "sites": [["Ni", "3a", 0, 0, 0], ["Pd", "3a", 0, 0, 0.1946], ["Pd", "3a", 0, 0, 0.499], ["Pd", "3a", 0, 0, 0.6928], ["Se", "9b", 0.0044, 0.7037, 0.093], ["Se", "9b", 0.0145, 0.3608, 0.2643]], "relaxed_in": "r²SCAN", "starting_structure": "a calculated one from the Alexandria database"}, "ground_state": {"method": "r²SCAN", "program": "our DFT code", "energy_above_hull_meV_per_atom": 60, "magnetic_order": "antiferromagnetic", "kind_of_order_is_decided_in_this_method": false}, "notes_on_the_results": {"notes": ["The remaining notes are on the crystal's structure and ground state.", "The magnetic order is undecided, since the lowest states are too close to rank with confidence. DFT often gives a metal weak moments that the real one lacks, so this one's may not be real."]}, "run_times": {"this_property": ["Our DFT code, r²SCAN single point with Bader charges (20 atoms, 256 k-points, spin-polarised): 13 min on 16 vCPUs (AMD EPYC)."]}}